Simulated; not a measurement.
{"property": "adsorption energy beyond DFT", "adsorbate": "Hacac", "adsorbate_name": "acetylacetone (enol)", "adsorbate_formula": "C5H8O2", "surface": "bare Cu(111)", "series": ["Adsorption of the β-diketones on bare Cu(111), changing the end groups", "Adsorption of Hacac on the close-packed faces of bare metals, changing the metal", "Adsorption of Hacac on bare Cu, changing the face", "Adsorption of Hacac on the metals, nitrides and oxides that meet in selective deposition, changing the surface"], "definition": "The energy of the slab with one adsorbate, less those of the relaxed clean slab and the free adsorbate, so that a negative one means binding. It has no zero-point, thermal or spin–orbit term.", "slab": "The slab was cut from the bulk crystal, with 4 atomic layers. The lowest 2 are held at the bulk's places. Its cell has 64 Cu, and one adsorbate on one side, which is 1.14 per nm².", "structures": "A value beyond DFT is from single points on r²SCAN+rVV10's lattice and structures, and not at its own minimum. The structure with the adsorbate is the lowest found in which it stays whole, from poses that learned potentials proposed. 1 of its O is bonded to 1 Cu of the surface.", "methods": {"RPA": "Exact exchange and the RPA's correlation on PBEsol's orbitals, with PAW, cutoffs of 570 eV for the orbitals and 200 eV for the response, and the DFT code's own corrections for that cutoff and for the mesh. It takes the whole slab, without spin, in a cell 24 Å high, with a shifted 2×2 mesh, and the free adsorbate in a box. The slab has Fermi–Dirac smearing of 0.1 eV.", "the functionals": "Plane-wave PAW DFT, with a dipole correction and Gaussian smearing of 0.2 eV, extrapolated to none. r²SCAN+rVV10 relaxed the slabs at a cutoff of 570 eV with a shifted 2×2 mesh, and their energies are single points with a shifted 4×4 mesh. rev-vdW-DF2 and vdW-DF2 each relaxed the lowest structure and its references again, with no search of its own (so a looser form may be lower in it) and with the slab scaled to its own lattice, at 510 eV (570 for vdW-DF2). The free adsorbate is in a box, at Γ with 0.01 eV of smearing, relaxed from a conformer that the learned potential OrbMol chose. The DFT code's cutoffs are the middle of a smooth edge, and its single points have its search for lower electronic states. The slab's runs have no spin."}, "known_errors": {"beyond DFT": "Against 16 measured energies of NH₃ and small organic molecules on Cu, Ag, Au and Pt, RPA erred by 0.12 eV (18%) on average, and missed our marks for changes between like cases; r²SCAN+rVV10 erred by 0.22 eV (31%) in the same cases. In tests of convergence alone, a finer mesh or a higher response cutoff moved the RPA by 0.01 eV (1%) on average.", "the functionals": "Against 16 measured energies of NH₃ and small organic molecules on Cu, Ag, Au and Pt, r²SCAN+rVV10 failed our check. It missed them by 0.22 eV on average (31% of their mean), always binding too strongly, and changes between like cases by 0.22 eV (42%). The other methods' errors in the energies were 11% in rev-vdW-DF2, 34% in vdW-DF2 and 55% in RPBE (4 cases). Against the RPA on its own structures, on Cu, Ru, Mo and TiN, r²SCAN+rVV10 bound molecules more strongly by 0.42 eV on average (44%, in 38 cases), and atoms and radicals by 0.45 eV (12%, in 17). rev-vdW-DF2 did so by 21% and 13%. In 70 random cases, two searches that were at least as thorough as this one differed by over 0.05 eV in five (by up to 1.2 eV, or about 50%), and in a sixth only one of them found a minimum with the molecule whole. So a lower structure is missed in a few per cent or more. In 25 cases, 1.3 to 2 times the area moved the energy by 0.02 eV on average (1%), and 0.19 at most. On ten metallic faces two more held layers moved CO's and O's energies by 0.06 eV on average (2%), and by 0.13 at most."}, "adsorption_energy_eV": {"RPA": -0.43, "r²SCAN+rVV10": -0.81, "rev-vdW-DF2": -0.58, "vdW-DF2": -0.52}, "agreement": "All the methods agree on the sign.", "structure": {"about": "In Å, from the slab's nearest atom, with z along the outward normal.", "cell_ang": [[10.07, 0.0, 0.0], [-5.035, 8.721, 0.0], [0.0, 0.0, 27.0]], "adsorbate": ["C -2.21 0.23 3.10", "C -0.97 -0.57 2.85", "O 0.02 -0.03 2.27", "C -0.93 -1.94 3.24", "C 0.21 -2.68 3.08", "C 0.33 -4.12 3.42", "O 1.31 -2.14 2.60", "H -2.97 -0.04 2.35", "H -1.99 1.30 2.99", "H -2.63 0.01 4.08", "H -1.81 -2.40 3.67", "H 1.19 -4.29 4.07", "H -0.58 -4.50 3.88", "H 0.52 -4.68 2.49", "H 1.07 -1.18 2.38"], "nearest_atoms_of_the_slab": ["Cu 0.00 0.00 0.00", "Cu -2.54 -0.01 -0.15", "Cu 0.00 -4.38 -0.13", "Cu 1.27 -2.21 -0.11", "Cu 2.54 -0.01 -0.13", "Cu -5.04 -0.01 -0.11", "Cu 1.26 -6.55 -0.12", "Cu 2.52 -4.38 -0.12", "Cu -1.27 2.19 -0.12", "Cu -3.78 -2.19 -0.11", "Cu -1.28 -2.21 -0.12", "Cu 1.26 2.19 -0.12", "Cu -1.26 -6.55 -0.11", "Cu 3.79 -2.19 -0.11"]}, "run_times": ["the RPA on PBEsol's orbitals, in the DFT code (79 atoms): 142 s on one H200.", "the RPA on PBEsol's orbitals, in the DFT code (64 atoms): 138 s on one H100.", "the RPA on PBEsol's orbitals, for the free adsorbate, in the DFT code (15 atoms): 66 s on one H100."]}